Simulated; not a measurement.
{"formula": "Nb6Zn7", "space_group": "R-3m", "property": "surface energy and work function", "of": {"face": "(0 1 -1 2)", "termination": "NbZn2, with Nb at 0.10 Å beneath it as cut"}, "method": {"name": "r²SCAN on a slab", "program": "dft", "known_error": "In our r²SCAN tests, work functions were 0.2 eV too low on average and up to 0.7 (37 faces of 16 crystals), and five elements' mean surface energies within 21% of measurement; compounds' are untested."}, "notes": ["The surface stress is rough: in our test on one face of a metal, it went from 0.8 to 1.9 N/m with the mesh and the thickness.", "The cut breaks 33.2 Nb–Zn (2.83 to 2.98 Å), 16.6 Nb–Nb (2.92 to 3.18 Å) and 8.3 Zn–Zn (2.49 Å) bonds per nm², for the two new faces together.", "The slab is bare and stoichiometric. A learned potential (PET-OMat) chose its cut and starting positions, from which r²SCAN relaxed it. A reconstruction may have been missed, and no other thickness was tried."], "structure": {"cell": {"a": 5.049, "c": 27.27}, "sites": [["Nb", "6c", 0, 0, 0.1648], ["Nb", "6c", 0, 0, 0.3508], ["Nb", "6c", 0, 0, 0.4554], ["Zn", "3a", 0, 0, 0], ["Zn", "18h", 0.1641, 0.8359, 0.7419]], "relaxed_in": "r²SCAN", "starting_structure": "a calculated one from the Materials Project", "slab": {"atoms": 39, "thickness_A": 12.5, "surface_cell": {"a": 5.05, "b": 9.55, "gamma": 90.0}}}, "values": {"surface_energy_J_per_m2": 2.13, "work_function_eV": 4.22, "tensile_surface_stress_averaged_over_directions_N_per_m": 1.5, "outer_atoms_move_out_from_slab_middle_A": {"Zn": 0.0, "Nb": -0.25}}, "ground_state": {"method": "r²SCAN", "program": "dft", "energy_above_hull_meV_per_atom": 0, "magnetic_order": "none"}, "run_times": {"this_property": ["The learned potential PET-OMat, first guess at the structure, which DFT may not use (13 atoms): 11 s on 4 vCPUs (Intel Xeon).", "The learned potential PET-OMat, screening and relaxations of candidate slabs, 3 runs (at most 112 atoms): from 57 s (1 face) to 3.9 min (13 faces) on 16 vCPUs, summing to 6.2 min.", "r²SCAN relaxation in a fixed cell (26 atoms, 64 k-points, cell with vacuum, 6 steps): 48 s on 4 vCPUs (Intel Xeon 6975P-C).", "r²SCAN relaxation in a fixed cell, 4 runs (cell with vacuum): from 54 s (39 atoms, 32 k-points, 6 steps) to 4.8 min (78 atoms, 16 k-points, 8 steps) on 16 vCPUs (AMD EPYC), summing to 9.4 min.", "r²SCAN single point, 4 runs: from 45 s (26 atoms, 121 k-points, cell with vacuum) to 3.1 min (13 atoms, 1,056 k-points) on 4 vCPUs, summing to 6.3 min.", "r²SCAN single point, 5 runs: from 33 s (39 atoms, 66 k-points, cell with vacuum) to 3.9 min (78 atoms, 36 k-points, cell with vacuum) on 16 vCPUs, summing to 10 min.", "Together these used 7.4 vCPU-hours.", "These runs were for 5 cuts of its faces together."]}}